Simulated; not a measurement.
{"formula": "ZnInGaO4", "space_group": "R3m", "property": "point defect", "of": {"defect": "Be on Zn's site"}, "method": {"name": "HSE06 supercell at one k-point, with the atoms relaxed from where r²SCAN left them after a search in PBEsol, and corrected for its size", "program": "VASP 6.6.1, with our DFT code for the band gap and the permittivities, and pydefect 0.10.1 for the correction", "known_error": "This sort of defect wasn't checked systematically, but donors' levels deeper than 0.1 eV were 0.3 eV from measured ones on average, and anion vacancies' 0.5 eV; it binds localised holes less deeply than our study in r²SCAN, by up to 2 eV in the widest gaps; those tests had no relaxation in the hybrid. This method failed a later check on impurities of many sorts, though it would have passed without the cases in Ge. It missed 11 of 52 measured levels, and we allowed at most a fifth. With each missed one put at a band edge, it was off by 17% of the gap on average, and a guess of mid-gap by 24%. That leaves out 54 more, which it hadn't settled or hadn't been run for. Of the 33 in hosts other than Ge it missed 2, and was off by 9%, against that guess's 24%."}, "notes": ["Charges from +4 to −2 were calculated, in a supercell of 63 atoms whose images lie 9.9 Å apart. There, at one mean-value k-point, away from Γ, VASP relaxed 27 defect structures with PBEsol, and then, with r²SCAN, the best at each charge that the defect held. A relaxation stops, often at its first step in the second functional, once it is predicted to gain under 4 meV more in the first or 8 meV in the second, and that gain is counted. One that runs out of steps may have up to 50 meV left. The size correction (after Kumagai and Oba) uses a static permittivity of 9.4 to 13.0 by axis.", "An electron that might trap itself beside it wasn't sought. This Be has no valence electron left to give once the defect's charge is 0, so at +2 the further holes are on the host's atoms. Only the nearest neighbours are listed, so longer bonds may be left out.", "The remaining notes are on the crystal's structure and ground state.", "The gap of an oxide of Zn, Cd, In or tetravalent Sn in r²SCAN is often half the real one."], "caution": "Some of these results are doubtful; see the notes after them.", "structure": {"cell": {"a": 3.311, "c": 25.764}, "sites": [["Zn", "3a", 0, 0, 0], ["In", "3a", 0, 0, 0.2157], ["Ga", "3a", 0, 0, 0.4316], ["O", "3a", 0, 0, 0.0977], ["O", "3a", 0, 0, 0.3553], ["O", "3a", 0, 0, 0.5074], ["O", "3a", 0, 0, 0.9235]], "relaxed_in": "r²SCAN", "starting_structure": "a calculated one from the Materials Project"}, "values": {"host_band_gap_eV": 3.03, "stable_charges": [3, 2, 0], "further_charges_may_be_stable": true, "transition_levels": [{"charges": "+3/+2", "above_valence_band_eV": 0.35, "below_conduction_band_eV": 2.68}, {"charges": "+2/0", "above_valence_band_eV": 0.48, "below_conduction_band_eV": 2.55}]}, "ground_state": {"method": "r²SCAN", "program": "our DFT code", "energy_above_hull_meV_per_atom": 22, "magnetic_order": "none"}, "notes_on_the_results": {"notes": ["VASP then relaxed the perfect cell and five of the defect's structures in HSE06, on the same lattice. The perfect cell's atoms moved by up to 0.02 Å, which gained 0.02 eV, and the defect's structures were given the same moves beforehand. The valence-band top is the perfect cell's highest level, moved by r²SCAN's step from its k-point to the true top. The gap of 3.03 eV is HSE06's by our DFT code on r²SCAN's structure, plus the 0.02 eV by which relaxing widened it at the cell's k-point.", "With r²SCAN, VASP also ran the states that are stable or nearly so in a larger supercell, of 175 atoms whose images lie 12.8 Å apart, but not every run there finished and came to rest. So they all keep the first cell's energies.", "As the Fermi level rises through the gap, the defect's charge goes from +3 to +2, then 0. (+3/+2) lies 0.35 eV above the valence-band top and 2.68 eV below the conduction-band bottom. (+2/0) lies 0.48 eV above the valence-band top and 2.55 eV below the conduction-band bottom. It takes more than one electron at once, but there the charge +1 lies 0.07 eV higher, so near that a negative U isn't shown. No negative state was found to be stable in the gap.", "Counting from the valence-band top, the study from r²SCAN's energies, in HSE06's gap of 3.01 eV on r²SCAN's structure, has (+3/+1) unsettled at 0.19 eV; (+1/0) at 0.52 eV. That study's energy at a charge of +1 isn't plain r²SCAN's, whose self-interaction tends to spread a carrier. The trapped hole's energy is taken from its orbital, as calculated in the same structure without that carrier.", "At a charge of 0, it has 4 O at 1.72 to 1.75 Å, where Zn had 4 O at 1.99 Å. At a charge of +2, it has 4 O at 1.60 to 1.79 Å, where Zn had 4 O at 1.99 Å (of which 1 O is now 2.37 Å away), and lies 0.6 Å off the site, and one O atom has moved 1.4 Å towards the defect's site, and two O have formed a bond of 1.47 Å. At a charge of +3, with one unpaired electron and 93% of the atoms' spin on two O, it has 4 O at 1.60 to 1.70 Å, where Zn had 4 O at 1.99 Å (of which 1 O is now 2.39 Å away), and lies 0.7 Å off the site, and one O atom has moved 1.4 Å towards the defect's site, and two O have formed a bond of 1.31 Å.", "At a charge of +4 the run of a structure that isn't among the stable ones in r²SCAN didn't finish soundly, and is left out.", "The defect's own relaxation in HSE06 gained 0.10 eV at +3, 0.09 eV at +2, 0.05 eV at +1 and 0.01 eV at 0. With self-interaction taken out, the study in r²SCAN traps a hole 0.52 eV from the valence-band top, at a charge of +1. Methods can differ by half an eV or more on such a carrier, even on one structure.", "The following capture's numbers are only for information, and aren't settled, since one of its two states isn't counted as stable. At a charge of +2 the defect can capture an electron from the conduction-band bottom, which frees 2.48 eV. Its luminescence isn't settled, since with the atoms held the charge of +1 didn't stay on the defect, so these numbers are only for information. The atoms then move, by 9.2 amu^½ Å in mass-weighted distance, and give 2.95 eV to phonons, which is more than that, so it gives off no light. Of that relaxation, 0.24 eV is the correction for the cell's size, mostly for the ions' polarisation beyond it. The motion and its forces are only those within the cell. By the forces that set off that motion, the phonons' mean energy is 4 meV, and so the Huang–Rhys factor is 788. The two states' parabolas cross 0.02 eV up, which is the classical barrier to capture without light. Any error in HSE06's gap passes into these energies. This capture is at the level (+2/+1), 0.55 eV above the valence-band top and 2.48 eV below the conduction-band bottom. That isn't among the levels above, since the state at a charge of +1 misses being stable by 0.07 eV where it comes nearest. In that state, with one unpaired electron and 80% of the atoms' spin on one O, it has 4 O at 1.70 to 1.74 Å, where Zn had 4 O at 1.99 Å.", "In the study in r²SCAN, the last hole at a charge of +3 and +2 is bound hardly more deeply, if at all, than one that traps itself in the perfect crystal, which gains perhaps 0.25 eV with its self-interaction avoided. So it may belong or pass to the host, and those charges may not be stable. HSE06 often makes so wide a gap too narrow, by a few tenths of an eV or, in the widest, by over 2 eV, so levels may lie further from one edge or both than is given, and one just inside the true gap may be missed.", "The functionals r²SCAN and HSE06 agree that this defect can turn positive (a donor level), but not on its charges: in r²SCAN it is stable at a charge of +3, +1 and 0; in HSE06 at +3, +2 and 0. A level counts here however deep it is, and needn't dope the crystal. Further charges may be stable in each. The defect has no settled list of charges in DD-RSH-CAM. The one level that can be compared is (+1/0): r²SCAN and DD-RSH-CAM put it 17% and 41% of the way up their gaps, and differ by 24% of the gap. Levels that aren't settled in r²SCAN or DD-RSH-CAM are left out of this comparison, and the functionals may differ more on those. These results aren't independent: each hybrid starts from r²SCAN's structures and spins and tries no other charge, and r²SCAN takes HSE06's band edges.", "Across a series of dopants on Zn's site in this crystal, r²SCAN, HSE06 and DD-RSH-CAM mostly agree on the trend of the levels that all three give as values. Among 15 dopants, 74 pairs of those levels have the same charges and lie at least 5% of the gap apart in some functional, and all three put 62 of these pairs in the same order. That leaves out any level that one of them doesn't settle, on which they may agree less. On whether a dopant can turn positive, negative, both or neither anywhere in the gap, they agree for 13 of the 15 whose stable charges all three give."]}, "run_times": {"this_property": ["Our DFT code, r²SCAN single point (7 atoms, 121 k-points): 4 s on 4 vCPUs (AMD EPYC).", "Our DFT code, HSE06 single point with band energies (7 atoms, 121 k-points, bands at 3 k-points): 31 s on 16 vCPUs (AMD EPYC).", "Our DFT code, r²SCAN single point with band energies (7 atoms, 432 k-points, bands at 4 k-points): 5 s on 4 vCPUs (AMD EPYC).", "Our DFT code, r²SCAN DFPT Γ-point phonons, permittivity and Born charges with their ground state (7 atoms, 256 k-points, further k-points of its own for the field's response): 15 s on 16 vCPUs (AMD EPYC).", "pydefect, finite-size charge corrections, 38 runs: 1 to 4 s each on 4 vCPUs (AMD EPYC), summing to 99 s.", "Its runs, timed or not, include those on the perfect crystal, and the semilocal search for the defect's structures."]}}